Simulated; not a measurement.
{"formula": "NaAcOsO6", "space_group": "P312", "property": "Bader charges", "method": {"name": "r²SCAN, with Bader's analysis of the density", "program": "our DFT code", "known_error": "In our tests on over 100 crystals, our DFT code's and VASP's mean charges of an element differed by 0.01 e in the median, and by about 0.3 e at most, in perchlorates, where our DFT code's match a calculation with all the electrons."}, "notes": ["A Bader charge is not an oxidation state: in a salt it's usually smaller, and in an alloy it also counts how the atoms share the space.", "Our own script averages the atoms' charges, and gives any maximum of the density on a bond between two like atoms of a non-metal or metalloid to those atoms.", "The values leave out spin–orbit coupling.", "The remaining notes are on the crystal's structure and ground state.", "The gap in r²SCAN is typically 20 to 30% too narrow, by our tests."], "structure": {"cell": {"a": 5.51, "c": 5.111}, "sites": [["Na", "1a", 0, 0, 0], ["Ac", "1d", "1/3", "2/3", 0.5], ["Os", "1e", "2/3", "1/3", 0], ["O", "6l", 0.393, 0.0595, 0.7918]], "relaxed_in": "r²SCAN", "starting_structure": "a calculated one from the Alexandria database"}, "values": {"mean_charges_e": {"Na": 0.88, "Ac": 2.42, "Os": 3.02, "O": -1.05}, "mean_basin_volumes_Å3": {"Na": 7.5, "Ac": 23.4, "Os": 8.8, "O": 15.7}}, "ground_state": {"method": "r²SCAN", "program": "our DFT code", "energy_above_hull_meV_per_atom": 22, "magnetic_order": "none"}, "run_times": {"this_property": ["Our DFT code, r²SCAN single point with Bader charges (9 atoms, 324 k-points): 27 s on 4 vCPUs (Intel Xeon)."]}}